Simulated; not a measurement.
{"fragment": "HCOO", "formula": "CHO2", "covered_by": "Cl*, 6 in the cell, or 6.0 a nm²", "face": "Rh(111)", "about": "Part of a network of reactions for the thermal atomic layer deposition of Rh on itself. The slab was cut from the crystal at rev-vdW-DF2's lattice (a = 3.811 Å), and is 6.6 Å thick, with its lowest 50% of atoms held. In rev-vdW-DF2's tests of this slab with Cl, CO and an adatom, a finer k-mesh than the energies' moved an energy of adsorption by up to 0.01 eV (0.6%), a wider cell (where the site was the same) by 0.04 eV (2.1%), and more held layers by 0.06 eV (3.0%), where the percentages are of those energies' mean size. The clean slab has no moment in rev-vdW-DF2, but r²SCAN+rVV10 has a magnetic state that is 3 meV an atom lower, which isn't used.", "method": "Plane-wave PAW DFT in our DFT code. rev-vdW-DF2 made the structures and vibrations, from starts that learned potentials proposed, and r²SCAN+rVV10, optB88-vdW and RPBE are single points on those structures. optB88-vdW is close kin to rev-vdW-DF2, so their agreement shows little. RPBE has no dispersion, so it binds large fragments too weakly, to the slab and to each other. A star marks what is adsorbed. Energies are electronic, with no zero-point energy unless they say so. PET-MAD ran with D3 dispersion. The slab is Rh64, with its lowest 32 atoms held, in a cell of 1.01 nm² by 22.5 Å, with a dipole correction. Its k-mesh is 2×2 shifted for structures and 3×3 shifted for energies, which are extrapolated from a Gaussian smearing of 0.2 eV. Each energy had a search for lower electronic states. rev-vdW-DF2's also tested for a magnet, and the other methods have spin only where it found one. In a bond or a structure the slab's atoms are marked (s) and the layer's (l), and z is from the slab's highest atom under the layer alone. Atoms count as bonded within 1.22 times the sum of their covalent radii plus 0.1 Å, and hollows of different stacking aren't told apart. Wavenumbers are with the slab held still, so by the reduced mass the stretch of a bond to one of its atoms is too low, by up to about half where that atom is much the lighter. The layer is held still too, so the stretch of a heavy atom's bond to one of its light atoms can be several times too low. The layer's copies are spectators, and whatever the equation names is added to them. Every structure has that same count, which stay whole on the slab but are arranged anew, and its energy is taken against the layer alone, as its own search arranged it, which needn't be the lowest way. What is added can squeeze the spectators into the rest of a small cell, which can cost more than on a wide face at this coverage. Only a metal atom that is added, bare or in a complex, may bond to spectators, and not if one of its ligands is their like. Any other bond to one counts as another species, and so as another step. Whether such a layer would form, or last at a process's temperature, isn't tested here.", "the_layer_alone_in_rev-vdW-DF2": {"copies_by_their_bonds": {"Cl to 3 Rh": 4, "Cl to 2 Rh": 2}}, "known_errors": ["Against 9 binding energies of H, O and small molecules on Ru, Rh and Ir, derived from measurements, the mean absolute error was 0.33 eV (29% of the mean size) in rev-vdW-DF2, 0.49 (43%) in r²SCAN+rVV10, 0.33 (29%) in optB88-vdW and 0.29 (25%) in RPBE. In rev-vdW-DF2, all of them were too strong. RPBE's error is mostly that of NH₃ and two alkanes, which it binds too weakly or not at all. In rev-vdW-DF2, 7 differences between them of over 0.2 eV (0.61 on average) were 25% off, and 100% had the right sign. So rev-vdW-DF2 missed our pass mark (0.2 eV and 25%, with differences under 50% off and 85% right in sign). Trends between faces are barely tested. No measured case had a halogen, a precursor or a large ligand, or was on Mo or a compound.", "That check is of clean faces. Among spectators only two values were checked, water's binding among O on Ru and CO's barrier to burning among O on Rh (with 0.44 of a layer, against the measured 0.5), and the mean absolute error was 0.18 eV (20% of the mean size) in rev-vdW-DF2, 0.33 (37%) in r²SCAN+rVV10, 0.18 (21%) in optB88-vdW and 0.27 (30%) in RPBE. These are too few for a pass.", "A lower arrangement may exist. A fragment that is no step's reactant has seldom had such a start.", "Of 161 random states and tops on covered faces, a search twice as long from another seed found one lower by over 0.1 eV for 29 (18%), by 1.12 eV at most, and only a higher one for 25. It found one for 1 of the 2 that had none.", "In 14 random cases with no spin in the narrower cells, VASP's r²SCAN+rVV10 gave the saddles' heights over their two ends within 0.008 eV of this program's on average (1.0% of their mean size), and 0.04 eV at worst."], "search": "The learned potential PET-MAD relaxed 72 starts, and then 32 changes to the lowest. Some were set aside, as it broke up (2 starts). Another learned potential relaxed the lowest again. DFT relaxed 5 of the proposed structures.", "reaction": "2 H2O(g) + CH4(g) → HCOO* + 3.5 H2(g)", "its_energy_eV": {"covered": {"rev-vdW-DF2": 1.42, "r²SCAN+rVV10": 1.5, "optB88-vdW": 1.23, "RPBE": 2.48, "range": "1.25 eV, 75% of their mean size (0.27 eV without RPBE)", "signs": "agree"}, "clean": {"rev-vdW-DF2": 1.13, "r²SCAN+rVV10": 1.17, "optB88-vdW": 0.98, "RPBE": 2.0}}, "rise_from_the_clean_face_eV": {"rev-vdW-DF2": 0.29, "r²SCAN+rVV10": 0.33, "optB88-vdW": 0.25, "RPBE": 0.47, "range": "0.22 eV, 66% of their mean size (0.08 eV without RPBE)", "signs": "agree"}, "in_rev-vdW-DF2": {"bonded": "O to 1 Rh (×2)", "bonded_on_the_clean_face": "O to 1 Rh (×2)", "bonds_to_the_slab_Å": {"O1–Rh(s)": [2.09], "O4–Rh(s)": [2.08]}, "own_bonds_Å": {"O1–C2": 1.26, "C2–H3": 1.11, "C2–O4": 1.27}, "bader_charge_e": -0.49, "bader_charges_e": {"O1": -1.08, "C2": 1.58, "H3": 0.09, "O4": -1.08}, "work_function_eV": {"the_layer_alone": 5.45, "with_it": 5.35}, "wavenumbers_cm-1": "104 137 149 315 316 348 746 959 1297 1315 1489 2952", "to_the_nearest_spectators_Å": ["O1–Cl(l) 3.03", "O4–Cl(l) 3.24", "C2–Cl(l) 3.55"], "structure_Å": "O1 0.00 0.00 2.08; C2 -0.50 1.02 2.63; H3 -0.52 1.02 3.74; O4 -0.99 2.05 2.07; Rh(s) 0.21 -0.18 0.01; Rh(s) -1.06 2.14 -0.01; Cl(l) 2.55 -1.63 1.95; Cl(l) -3.75 3.74 1.83; Cl(l) -3.79 -0.15 1.97"}, "run_times": ["a search for a fragment's layers with the learned potential PET-MAD (80 atoms): 1,320 s on 16 vCPUs (AMD EPYC).", "anneals by molecular dynamics, and relaxations with a learned potential, and not DFT (70 atoms): 82 s on one shared H100.", "relaxations with a learned potential, and not DFT, 2 runs (70 to 74 atoms): 1 to 2 s each on one shared H100.", "rev-vdW-DF2 relaxation of a slab in our DFT code, 9 runs (70 to 74 atoms): 43 to 224 s each on 16 vCPUs (AMD EPYC, Intel Xeon).", "rev-vdW-DF2 single point on a slab in our DFT code, with a search for lower electronic states, 3 runs (70 to 74 atoms): 22 to 845 s each on 16 vCPUs (AMD EPYC, Intel Xeon).", "a search for a fragment's poses with the learned potential PET-MAD (68 atoms): 544 s on 16 vCPUs (AMD EPYC).", "a search for a fragment's poses among spectators with the learned potential PET-MAD (74 atoms): 306 s on 16 vCPUs (AMD EPYC).", "r²SCAN+rVV10 single point on a slab in our DFT code, with a search for lower electronic states, 2 runs (70 to 74 atoms): 106 to 563 s each on 16 vCPUs (AMD EPYC, Intel Xeon).", "optB88-vdW single point on a slab in our DFT code, with a search for lower electronic states, 2 runs (70 to 74 atoms): 40 to 397 s each on 16 vCPUs (AMD EPYC, Intel Xeon).", "RPBE single point on a slab in our DFT code, with a search for lower electronic states, 2 runs (70 to 74 atoms): 27 to 62 s each on 16 vCPUs (AMD EPYC).", "rev-vdW-DF2 force constants of an adsorbate by finite differences in our DFT code (74 atoms): 587 s on 16 vCPUs (Intel Xeon)."]}